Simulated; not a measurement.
{"formula": "Pt2ZrGa", "space_group": "Cmcm", "property": "optical response and colour of a metal", "method": {"name": "r²SCAN", "program": "dft", "known_error": "In our tests on 21 metals, its reflectance near 633 nm missed the measured one by 4 percentage points in the median, but by 19 to 28 in copper, TiN and AuAl₂, and in an earlier test by 38 in VN."}, "notes": ["The spectrum is that of independent particles, without local fields or spin–orbit coupling. The free electrons' damping isn't calculated, but taken as 0.1 eV. The transitions between bands are smeared by 0.1 eV, and their lifetimes, which would smooth peaks and dips, are left out.", "A reflectance is a flat surface's at normal incidence, and the colour is that of its mirror reflection in daylight. They and ε are means over polarisations. The film is free-standing and has that mean ε, and the sunlight is AM1.5G. The sphere is far smaller than the wavelength, and a value for a range is a mean over photon energy.", "The lowest plasmon is taken as the first energy at which ε₁ rises through zero with an ε₂ under 2, or under 5 if that zero is sharp. The strongest peak of energy loss can lie far higher. Over 8 eV ε₁ often grazes zero, so the plasmon can be many eV wide, and another zero could have counted. Its energy hasn't been tested against measurement."], "structure": {"cell": {"a": 3.653, "b": 10.254, "c": 7.146}, "sites": [["Pt", "8f", 0, 0.1296, 0.0492], ["Zr", "4c", 0, 0.4543, 0.25], ["Ga", "4c", 0, 0.7358, 0.25]], "relaxed_in": "r²SCAN", "starting_structure": "a calculated one from the Alexandria database"}, "values": {"unscreened_plasma_energy_of_free_electrons_eV": 3.74, "least_unscreened_plasma_energy_over_polarisations_eV": 2.05, "polarisation_of_plasmon_and_onset": "along a", "lowest_plasmon_eV": 14.4, "interband_onset_eV": null, "reflectance_percent": {"450 nm": 51, "550 nm": 51, "633 nm": 51, "650 nm": 52}, "permittivity_at_633_nm": {"ε1": 8.2, "ε2": 24}, "interband_ε2": {"0.5 eV": 15, "0.75 eV": 12, "1 eV": 18, "1.25 eV": 20, "1.5 eV": 21, "2 eV": 23, "3 eV": 19, "5 eV": 10}, "colour_CIELAB": {"L*": 76, "a*": 1, "b*": 0, "C*": 1}, "sunlight_absorbed_by_an_opaque_piece_percent": 48, "daylight_through_a_10_nm_film_percent": 21, "width_of_hyperbolic_range_eV": 0.48, "absorption_of_a_small_sphere_in_water_um2_per_um3": {"400 to 700 nm": 10, "700 to 1350 nm": 4.3}, "mean_interband_ε2_from_800_to_2500_nm": 17}, "ground_state": {"method": "r²SCAN", "program": "dft", "energy_above_hull_meV_per_atom": 34, "magnetic_order": "none"}, "notes_on_the_results": {"notes": ["The free electrons' plasma energy is 3.74 eV (5.3 along a, 2.0 along b and 3.1 along c). The plasmon is given for light polarised along a, where the crystal conducts best. That polarisation's ε₁ first rises through zero at 1.11 eV, but with an ε₂ of 13 that is too damped to count as a plasmon. The lowest zero that is sharp, or has little loss, is the plasmon at 14.40 eV.", "Up to 8 eV, the mean ε₂ of the transitions between bands has a local peak of 26 at 1.8 eV. For light polarised along a, the ε₂ of the transitions between bands is already over 1 at 0.3 eV, the lowest energy that is looked at, so no onset is given. A clear window, in which it stays under 1 just above the plasmon, is looked for only where the plasmon lies under 5 eV.", "At 633 nm, by axis, ε is 9.5 + 17i along a, 5.5 + 35i along b and 9.6 + 19i along c. Depending on the polarisation, it reflects 46% along a, 60% along b and 48% along c, a contrast of 14 points.", "The absorption of a small sphere of it in water has no strong, clear peak between 0.5 and 5 eV, but rises to 45 μm² per μm³ by 5 eV. The sphere's plasmon needs ε₁ near −3.5 and a small ε₂.", "From 0.39 eV to 0.87 eV the crystal is hyperbolic: ε₁ is negative for one polarisation and positive for another, and in both larger in size than ε₂. The loss matters least at 0.62 eV, where ε is −51 + 24i along a, 29 + 14i along b and 2.2 + 15i along c. Its lower end is set by the positive ε₁, and just beyond it ε is 16 + 17i along b. Its upper end is set by the negative ε₁, and just beyond it ε is −14 + 14i along a.", "The remaining notes are on the crystal's structure and ground state.", "The crystal lies 34 meV per atom above another structure of this formula, one from our own calculations in space group P6_3/mmc."]}, "run_times": {"this_property": ["r²SCAN single point with independent-particle optics (8 atoms, 432 k-points, 71 empty bands): 31 min on 4 vCPUs (AMD EPYC)."]}}